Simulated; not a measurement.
{"formula": "SrCa3Te4", "space_group": "Cmmm", "property": "point defect", "of": {"defect": "La on Ca's site", "site": ["Ca", "4f", 0.25, 0.25, 0.5]}, "method": {"name": "HSE06 supercell at one k-point, with the atoms held where r²SCAN+rVV10 left them after a search in PBEsol, and corrected for its size", "program": "VASP 6.6.1, with our DFT code for the band gap and the permittivities, and pydefect 0.10.1 for the correction"}, "notes": ["Only the nearest neighbours are listed, so longer bonds may be left out.", "The remaining notes are on the crystal's structure and ground state.", "The gap in r²SCAN+rVV10 is typically 20 to 30% too narrow, by our tests.", "With spin–orbit coupling a gap in r²SCAN+rVV10 is usually too narrow, so it needn't be nearer the real one than the gap without."], "caution": "Some of these results are doubtful; see the notes after them.", "values": {"host_band_gap_eV": 2.31, "stable_charges": null, "transition_levels": [{"charges": "+1/0", "above_valence_band_eV": null, "below_conduction_band_eV": null}]}, "structure": {"cell": {"a": 9.095, "b": 12.858, "c": 4.545}, "sites": [["Sr", "2a", 0, 0, 0], ["Ca", "2b", 0.5, 0, 0], ["Ca", "4f", 0.25, 0.25, 0.5], ["Te", "4h", 0.2586, 0, 0.5], ["Te", "4i", 0, 0.2543, 0]], "relaxed_in": "r²SCAN+rVV10", "starting_structure": "a calculated one from the Alexandria database"}, "ground_state": {"method": "r²SCAN+rVV10", "program": "our DFT code", "energy_above_hull_meV_per_atom": 9, "magnetic_order": "none"}, "notes_on_the_results": {"notes": ["Charges from +1 to −1 were calculated, in a supercell of 48 atoms whose images lie 12.0 Å apart. There, at one mean-value k-point, away from Γ, VASP relaxed ten defect structures with PBEsol, and then, with r²SCAN+rVV10, the best at each charge that the defect held. A relaxation stops, often at its first step in the second functional, once it is predicted to gain under 4 meV more in the first or 8 meV in the second, and that gain is counted. One that runs out of steps may have up to 50 meV left. The size correction (after Kumagai and Oba) uses a static permittivity of 11.2. Of two sites it is on the one that is lowest at a charge of +1, by 0.04 eV in PBEsol. Its other charges were started only there, and on another site its levels may differ.", "VASP then ran HSE06 on three of the defect's structures and on the perfect cell, with the atoms held. Those are the states that were stable in r²SCAN or might become so, with any other spin that lay lowest in PBEsol but that neither of the two could hold, and the hybrid hasn't tested any other charge. The valence-band top is the perfect cell's highest level, moved by r²SCAN's step from its k-point to the true top, and the gap of 2.3 eV is HSE06's by our DFT code. These values leave out spin–orbit coupling, which narrows the ground state's gap by 0.27 eV.", "The study in r²SCAN has these doubts. At a charge of 0 the electron settles on La, whose empty 4f levels r²SCAN puts too low, so that charge's energy and levels aren't settled. The hybrid ran only on its structures, so a level beside a charge of 0 isn't settled here either.", "A carrier is widely spread in the hybrid. In so small a cell its exchange with itself and the size correction then make its level too deep, so that isn't settled.", "As the Fermi level rises through the gap, the defect's charge seems to go from +1 to 0. (+1/0) isn't settled, and came out 2.13 eV above the valence-band top and 0.18 eV below the conduction-band bottom. No negative state was found to be stable in the gap (though the crossing (0/−1) lies only 0.14 eV inside the conduction band).", "Counting from the valence-band top, the study from r²SCAN+rVV10's energies, in the same gap, has (+1/0) at 2.20 eV. Not all of that study's levels are settled.", "At a charge of +1, it has 6 Te at 3.21 Å, where Ca had 6 Te at 3.22 Å. At a charge of 0, with one unpaired electron and 39% of the atoms' spin on one La, it has 6 Te at 3.22 Å, where Ca had 6 Te at 3.22 Å.", "At a charge of 0 a carrier has a wide orbital, which in so small a cell gains up to 0.08 eV too much by exchange with itself, so it may be bound that much less.", "Where La has a partly filled d or f shell, its levels are less sure, since its structures and spins come from semilocal functionals, and a hybrid too can misplace such a shell. At a charge of −1 the extra electrons spread widely from each of the search's usual starting structures that settled in PBEsol, whose conduction band lies too low. So three distorted starting structures were relaxed again at a k-point where that band lies 0.60 eV higher. None gave a settled structure with those electrons localised in the gap. A DX centre isn't ruled out."], "on_the_method": {"known_error": "Twenty donors' levels were 0.13 eV from measured ones on average, but the eight deeper than 0.1 eV were 0.3 off and the worst 1.2."}}, "run_times": {"this_property": ["Our DFT code, r²SCAN single point, 2 runs (8 atoms): 9 s (32 k-points) and 18 s (128 k-points) on 4 vCPUs (AMD EPYC).", "Our DFT code, r²SCAN single point with band energies, 2 runs (8 atoms, 32 k-points): 10 s (bands at 15 k-points) and 16 s (bands at 63 k-points) on 4 vCPUs (AMD EPYC).", "Our DFT code, HSE06 single point with band energies (8 atoms, 45 k-points, bands at 1 k-point): 47 s on 16 vCPUs (Intel Xeon).", "Our DFT code, r²SCAN single point with band energies (8 atoms, 105 k-points, bands at 4 k-points): 10 s on 4 vCPUs (Intel Xeon).", "Our DFT code, r²SCAN DFPT Γ-point phonons, permittivity and Born charges with their ground state (8 atoms, 54 k-points, further k-points of its own for the field's response): 1.9 min on 16 vCPUs (Intel Xeon).", "pydefect, finite-size charge corrections, 12 runs: 2 to 3 s each on 4 vCPUs, summing to 25 s.", "Its runs, timed or not, include those on the perfect crystal, and the semilocal search for the defect's structures."]}}